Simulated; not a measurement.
{"formula": "Ba2AuBi5", "space_group": "I4mm", "property": "plasma frequency and Fermi velocity", "method": {"name": "r²SCAN+rVV10", "program": "The DFT code and BoltzTraP2 26.3.1", "known_error": "In our tests on 28 metals, its plasma frequencies missed the measured ones by 13% in the median and were mostly too high, most of all in the magnets Fe and FeSn, at 1.7 and 2.6 times the measured."}, "notes": ["BoltzTraP2 interpolated the bands from 480 irreducible k-points. The sums over the Fermi surface are at 300 K, without spin–orbit coupling. The plasma frequency is Drude's, unscreened. All electrons are taken to have one mean free path λ, which isn't calculated. Correlations that make electrons heavier are left out."], "values": {"plasma_frequency_eV": 4.52, "rms_fermi_velocity_1e5_m_per_s": 7.47, "resistivity_times_mean_free_path_1e-16_ohm_m2": 19.1, "lowest_plasma_frequency_eV": 3.31, "highest_plasma_frequency_eV": 5.02, "resistivity_times_mean_free_path_along_best_axis_1e-16_ohm_m2": 15.7, "resistivity_times_mean_free_path_along_worst_axis_1e-16_ohm_m2": 34.2}, "structure": {"cell": {"a": 7.182, "c": 10.538}, "sites": [["Ba", "4b", 0, 0.5, 0], ["Au", "2a", 0, 0, 0.1566], ["Bi", "2a", 0, 0, 0.4793], ["Bi", "8c", 0.2335, 0.2335, 0.7479]], "relaxed_in": "r²SCAN+rVV10", "starting_structure": "a calculated one from the Alexandria database"}, "ground_state": {"method": "r²SCAN+rVV10", "program": "dft", "energy_above_hull_meV_per_atom": 122, "magnetic_order": "none"}, "notes_on_the_results": {"notes": ["The plasma frequency is 5.02 eV in the ab plane and 3.31 along c, with a root mean square of 4.52. On their own k-mesh, these sums have 0.48 states per eV and atom at the Fermi level.", "The resistivity times λ is 15.7 × 10⁻¹⁶ Ω m² in the ab plane and 34.2 along c, with a harmonic mean of 19.1."]}, "run_times": {"this_property": ["r²SCAN+rVV10 single point with band energies (8 atoms, 200 k-points, bands at 40 k-points): 57 s on 4 vCPUs (Intel Xeon).", "r²SCAN+rVV10 single point with band energies, 6 runs (8 atoms, 200 k-points): from 18 s (bands at 75 k-points) to 77 s (bands at 320 k-points) on 16 vCPUs (Intel Xeon), summing to 4.2 min.", "BoltzTraP2, band interpolation and Boltzmann transport, 4 runs (8 atoms, 6 bands): from 7 s (40 irreducible k-points) to 8 s (480 irreducible k-points) on 4 vCPUs (Intel Xeon), summing to 30 s.", "Together these used 74 vCPU-minutes."]}}